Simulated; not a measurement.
{"formula": "SrGa2O4", "space_group": "Ama2", "property": "effective masses", "method": {"name": "r²SCAN without spin–orbit coupling or phonons, as the bare bands' conductivity masses, averaged over each edge's carriers at 300 K", "program": "The DFT code and BoltzTraP2 26.3.1", "known_error": "In our tests against HSE06 with spin–orbit coupling, r²SCAN's mean masses were 8% off for the electrons of 12 semiconductors and 13% off for the holes of nine, which were mostly too light."}, "notes": ["A carrier's mass is the harmonic mean over directions.", "The distance to the next band is the least at one k-point, among the states within 0.1 eV of the edge.", "The remaining notes are on the crystal's structure and ground state.", "The gap in r²SCAN is typically 20 to 30% too narrow, by our tests."], "caution": "The crystal's structure or ground state is in some doubt; see the notes after the results.", "values": {"electron_mass_mₑ": 0.39, "electron_masses_by_direction_mₑ": {"along c": 0.35, "along b": 0.39, "along a": 0.41}, "electron_density_of_states_mass_mₑ": 0.38, "effective_density_of_conduction_states_at_300_K_per_cm3": 5.9e+18, "conduction_bottom_at": "Γ", "distance_to_the_next_conduction_band_eV": 1.98, "hole_mass_mₑ": 1.7, "hole_masses_by_direction_mₑ": {"along a": 1.1, "along b": 1.7, "along c": 5.1}, "hole_density_of_states_mass_mₑ": 1.8, "effective_density_of_valence_states_at_300_K_per_cm3": 6.2e+19, "valence_top_at": "Γ", "distance_to_the_next_valence_band_eV": 0.19}, "structure": {"cell": {"a": 8.59, "b": 8.982, "c": 5.317}, "sites": [["Sr", "4b", 0.25, 0.0053, 0], ["Ga", "8c", 0.0524, 0.1767, 0.4589], ["O", "4a", 0, 0, 0.3057], ["O", "4b", 0.25, 0.2195, 0.343], ["O", "8c", 0.0544, 0.1711, 0.8029]], "relaxed_in": "r²SCAN", "starting_structure": "a calculated one from the Open Quantum Materials Database"}, "ground_state": {"method": "r²SCAN", "program": "dft", "energy_above_hull_meV_per_atom": 28, "magnetic_order": "none"}, "notes_on_the_results": {"notes": ["The remaining notes are on the crystal's structure and ground state.", "The crystal lies 28 meV per atom above another structure of this formula, one from the Materials Project in space group P2_1/c."]}, "run_times": {"this_property": ["r²SCAN single point with band energies, 2 runs (14 atoms, 48 k-points): 23 s (bands at 33 k-points) and 29 s (bands at 55 k-points) on 4 vCPUs (AMD EPYC).", "r²SCAN single point with band energies, 4 runs (14 atoms, 48 k-points): from 11 s (bands at 104 k-points) to 26 s (bands at 320 k-points) on 16 vCPUs (AMD EPYC), summing to 74 s.", "BoltzTraP2, band interpolation and Boltzmann transport (14 atoms, 6 bands, 354 irreducible k-points): 22 s on 4 vCPUs (AMD EPYC).", "Together these used 25 vCPU-minutes."]}}